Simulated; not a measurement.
{"material": "amorphous Al₅₄La₄₆ oxide", "family": "amorphous high-κ oxides", "design": {"base": "Al", "second": "La", "second_percent": 46, "third": null, "third_percent": 0, "fourth": null, "fourth_percent": 0, "nitrogen": 0}, "nominal_atomic_percent": {"Al": 21.6, "La": 18.4, "O": 60.0}, "method": "One cell of this glass, which learned potentials quenched from the melt and DFT then relaxed. One cell's values scatter about the glass's. Springs kept the hot anions from pairing. So fast a quench leaves more disorder than a real glass has, and the composition may really crystallise or unmix. VASP then calculated the cells in r²SCAN+rVV10 at one k-point, without spin. A cell counts as relaxed if no force is over 0.15 eV/Å. A learned potential proposes how the ions follow a strain or a field, and directions in which it slides are pinned. That can leave one cell's modulus a fifth too high. The moduli are Voigt's averages, an upper bound. Neighbours are counted within 1.32 times the cation's usual distance to its three nearest anions, and their means are over the cations. The mean bond length averages each kind of bond's median. The formation energy is from the elements' crystals and molecules, whose runs had their own cutoff and k-meshes, with no correction. The electrons' responses are plain r²SCAN's. The spectrum is of independent electrons on a finer mesh, with the empty bands raised by HSE06's shift. Tauc's line is fitted where α is 30,000 to 200,000 per cm, and no gap is given where it ends well below the cells' lowest transitions. The index is at 633 nm, from ε∞ in a finite field, with that spectrum's dispersion.", "check_against_measurements": {"summary": "Against measurements on dense films and bulk glasses of oxides and oxynitrides, this method's mean error, and its root-mean-square error in a change, were: density 1% low and 5% (45 cases); Young's modulus 18% low and 21% (29 cases); index 1% high and 3% (34 cases); dielectric constant κ 3% low and 37% (76 cases); Tauc gap 13% low and 23% (31 cases, and 1 with no value). Over amorphous materials of all sorts, they were 1% high and 2% for 50 bond lengths, and 1% high and 13% for 53 coordination numbers. No formation energy or thermal conductivity was compared.", "properties": {"density": {"bar": "met", "least_change_taken_as_resolved": "12%"}, "Young's modulus": {"bar": "missed, with an error in a change of 21% (23% among films), against a bar of 11% and 64% for predicting no change", "least_change_taken_as_resolved": "26%"}, "refractive index": {"bar": "missed, with an error in a change of 4.1% among films, against a bar of 3.5% and 19% for predicting no change", "least_change_taken_as_resolved": "7%"}, "dielectric constant κ": {"bar": "missed, with an error in a change of 37% (45% among films), against a bar of 15% and 90% for predicting no change", "least_change_taken_as_resolved": "57%"}, "Tauc gap": {"bar": "missed, with an error in a change of 23%, against a bar of 9% and 39% for predicting no change", "least_change_taken_as_resolved": "26%"}, "mean bond length": {"bar": "missed, with an error in a change of 2.7% among films, against a bar of 2% and 22% for predicting no change", "least_change_taken_as_resolved": "4%"}, "mean coordination number": {"bar": "missed, with an error in a change of 13% (15% among films), against a bar of 10% and 69% for predicting no change", "least_change_taken_as_resolved": "17%"}}}, "known_limit": "In the comparison with measurements, five of nine films with much La or Zr had a calculated κ of 1.6 to 1.8 times the measured one, though two of LaLuO₃ had a third too little. So a rise in κ that comes from adding either may not be real.", "atoms_in_the_cell": {"Al": 21, "La": 19, "O": 60}, "density_g_per_cm3": 4.867, "youngs_modulus_gpa": 101.156, "mean_coordination": 5.55, "mean_bond_length_angstrom": 2.227, "formation_energy_ev_per_atom": -3.496, "static_dielectric_constant": 15.466, "refractive_index": 1.874, "tauc_gap_ev": 5.734, "bulk_modulus_gpa": 84.395, "shear_modulus_gpa": 38.899, "electronic_dielectric_constant": 3.429, "hse06_gap_between_levels_at_gamma_ev": 5.131, "failures": [], "structure_from_the_learned_potential": {"cubic_cell_side_angstrom": 11.232, "positions_angstrom": {"Al": [[7.634, 6.668, 4.073], [2.805, 10.152, 6.072], [2.333, 1.349, 1.66], [3.557, 9.782, 9.116], [6.463, 8.93, 9.418], [6.101, 5.258, 6.184], [6.027, 2.407, 5.273], [5.851, 7.513, 1.791], [1.3, 10.475, 10.905], [8.298, 6.148, 1.446], [6.314, 0.999, 2.696], [0.431, 5.134, 6.881], [2.068, 5.18, 2.217], [8.58, 7.975, 10.632], [8.691, 1.099, 4.514], [4.991, 1.511, 10.997], [4.32, 10.183, 2.963], [4.536, 1.019, 7.843], [0.724, 8.375, 5.924], [9.153, 9.31, 4.796], [10.909, 1.562, 0.038]], "La": [[0.826, 11.16, 3.928], [6.431, 5.156, 9.991], [8.397, 7.173, 7.277], [2.657, 3.133, 5.427], [3.238, 6.54, 7.581], [8.444, 10.215, 1.432], [0.034, 7.755, 2.164], [9.078, 10.765, 8.877], [10.65, 4.585, 10.465], [6.114, 9.997, 5.766], [0.372, 7.979, 9.407], [3.238, 7.175, 11.181], [3.481, 7.359, 4.146], [1.065, 0.849, 7.994], [8.789, 3.305, 7.414], [10.605, 3.572, 3.328], [7.932, 2.494, 0.429], [2.842, 3.665, 9.882], [5.06, 4.33, 2.087]], "O": [[7.016, 9.359, 7.794], [7.667, 5.54, 5.379], [6.113, 0.844, 0.969], [3.395, 1.873, 0.407], [5.99, 10.658, 3.303], [2.31, 6.938, 2.145], [4.857, 9.023, 9.965], [8.353, 10.81, 5.315], [1.414, 8.854, 0.295], [2.691, 8.316, 6.142], [7.644, 9.668, 10.495], [9.905, 9.681, 3.256], [0.593, 2.432, 10.014], [0.336, 5.196, 2.045], [3.907, 10.526, 7.498], [9.999, 1.35, 7.786], [0.276, 4.16, 5.409], [7.481, 7.79, 1.224], [1.294, 5.902, 10.097], [3.056, 4.857, 3.68], [2.005, 4.485, 7.4], [0.098, 10.491, 9.564], [2.321, 0.715, 5.572], [8.07, 1.182, 2.823], [1.551, 2.271, 2.962], [0.741, 6.872, 6.92], [0.872, 0.52, 0.872], [7.469, 4.612, 1.415], [1.074, 8.515, 4.149], [5.253, 6.302, 0.703], [5.068, 6.669, 6.074], [9.422, 8.321, 8.982], [10.243, 2.894, 0.996], [3.934, 9.826, 4.656], [7.706, 8.262, 4.842], [2.596, 8.324, 8.956], [2.619, 11.009, 9.891], [1.007, 10.067, 6.541], [10.231, 5.056, 7.937], [3.184, 2.117, 7.907], [5.517, 2.272, 3.562], [5.164, 3.85, 5.735], [5.562, 3.215, 11.064], [6.062, 6.535, 3.251], [9.16, 6.281, 11.144], [7.789, 2.373, 5.344], [9.393, 0.648, 11.044], [10.109, 8.48, 5.981], [3.023, 4.619, 0.88], [4.176, 5.513, 9.44], [5.336, 0.934, 9.386], [9.877, 8.745, 0.436], [4.571, 8.644, 2.152], [3.01, 11.173, 2.448], [7.172, 7.317, 9.565], [6.934, 5.015, 7.729], [9.038, 6.394, 3.009], [5.547, 1.115, 6.377], [8.484, 3.549, 9.733], [10.384, 1.42, 4.362]]}}, "structure_relaxed_by_dft": {"cubic_cell_side_angstrom": 11.243, "positions_angstrom": {"Al": [[7.638, 6.676, 4.083], [2.821, 10.171, 6.077], [2.331, 1.336, 1.661], [3.566, 9.793, 9.126], [6.469, 8.939, 9.43], [6.104, 5.262, 6.193], [6.037, 2.412, 5.274], [5.856, 7.516, 1.798], [1.299, 10.471, 10.913], [8.316, 6.159, 1.45], [6.321, 0.993, 2.697], [0.429, 5.157, 6.888], [2.067, 5.187, 2.222], [8.595, 7.99, 10.652], [8.702, 1.102, 4.523], [4.999, 1.512, 11.008], [4.32, 10.19, 2.967], [4.541, 1.024, 7.841], [0.726, 8.396, 5.93], [9.154, 9.323, 4.809], [10.919, 1.56, 0.029]], "La": [[0.831, 11.17, 3.953], [6.44, 5.165, 10.001], [8.404, 7.174, 7.284], [2.672, 3.13, 5.437], [3.24, 6.55, 7.587], [8.456, 10.234, 1.435], [0.033, 7.76, 2.167], [9.1, 10.756, 8.879], [10.653, 4.591, 10.484], [6.118, 10.011, 5.774], [0.374, 7.955, 9.41], [3.239, 7.172, 11.196], [3.483, 7.371, 4.148], [1.073, 0.854, 8.007], [8.822, 3.319, 7.427], [10.629, 3.566, 3.332], [7.943, 2.496, 0.441], [2.854, 3.663, 9.884], [5.052, 4.317, 2.07]], "O": [[7.013, 9.36, 7.798], [7.672, 5.548, 5.39], [6.129, 0.854, 0.966], [3.411, 1.871, 0.427], [5.998, 10.659, 3.296], [2.313, 6.939, 2.152], [4.859, 9.022, 9.978], [8.35, 10.825, 5.322], [1.41, 8.847, 0.288], [2.691, 8.331, 6.142], [7.654, 9.675, 10.502], [9.907, 9.693, 3.265], [0.599, 2.442, 10.024], [0.332, 5.204, 2.044], [3.913, 10.542, 7.51], [10.008, 1.353, 7.796], [0.24, 4.18, 5.426], [7.486, 7.792, 1.218], [1.3, 5.886, 10.113], [3.053, 4.852, 3.684], [2.008, 4.503, 7.388], [0.102, 10.492, 9.565], [2.355, 0.732, 5.576], [8.078, 1.187, 2.83], [1.549, 2.268, 2.961], [0.739, 6.895, 6.935], [0.87, 0.515, 0.86], [7.485, 4.624, 1.387], [1.065, 8.516, 4.149], [5.258, 6.305, 0.709], [5.067, 6.675, 6.094], [9.441, 8.311, 9.003], [10.255, 2.892, 0.99], [3.937, 9.846, 4.661], [7.712, 8.269, 4.861], [2.598, 8.341, 8.955], [2.622, 11.013, 9.905], [1.018, 10.102, 6.516], [10.243, 5.085, 7.952], [3.184, 2.12, 7.916], [5.518, 2.268, 3.564], [5.167, 3.85, 5.742], [5.558, 3.222, 11.075], [6.065, 6.534, 3.258], [9.202, 6.311, 11.173], [7.802, 2.389, 5.346], [9.4, 0.654, 11.042], [10.123, 8.516, 6.007], [3.025, 4.623, 0.883], [4.181, 5.52, 9.441], [5.331, 0.945, 9.39], [9.886, 8.775, 0.445], [4.572, 8.641, 2.166], [2.996, 11.165, 2.449], [7.19, 7.327, 9.584], [6.946, 5.021, 7.734], [9.042, 6.41, 3.018], [5.553, 1.12, 6.378], [8.482, 3.555, 9.744], [10.398, 1.415, 4.371]]}}, "run_times": ["melt and quench on the learned potential PET-MAD-S 1.6 (with VASP's single points, to correct its pressure), 6 runs (100 atoms): 3,778 to 7,904 s each on 4 vCPUs (AMD EPYC, Intel Xeon).", "r²SCAN+rVV10 relaxation in VASP, 6 runs (100 atoms): 300 to 2,485 s each on 16 vCPUs (AMD EPYC, Intel Xeon).", "r²SCAN response to a field in VASP, 4 runs (100 atoms): 2,413 to 3,812 s each on 16 vCPUs (AMD EPYC).", "r²SCAN+rVV10 force constants in VASP, 4 runs (100 atoms): 743 to 1,813 s each on 16 vCPUs (AMD EPYC, Intel Xeon).", "r²SCAN+rVV10 elastic constants in VASP, 6 runs (100 atoms): 1,169 to 2,961 s each on 16 vCPUs (AMD EPYC, Intel Xeon).", "HSE06 levels in VASP, 4 runs (100 atoms): 340 to 462 s each on 16 vCPUs (AMD EPYC, Intel Xeon).", "r²SCAN optical spectrum in VASP, 4 runs (100 atoms): 1,142 to 1,576 s each on 16 vCPUs (AMD EPYC, Intel Xeon).", "r²SCAN response to a field in VASP (again, by damped steps, as the Born charges had missed their sum rule) (100 atoms): 3,593 s on 16 vCPUs (AMD EPYC)."]}